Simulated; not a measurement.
{"formula": "LaNiPdGa", "space_group": "R3m", "property": "electric field gradients and quadrupole couplings", "method": {"name": "r²SCAN", "program": "our DFT code", "known_error": "In our tests on 74 crystals, 83 quadrupole couplings of various elements lay typically 10% from the measured ones, and within 25% four times in five, though small ones can be far off."}, "notes": ["The gradients are for atoms at rest. Vzz is the tensor's principal value of largest size. A coupling is the size of eQVzz/h, for the isotope's tabulated quadrupole moment Q (Stone, IAEA, INDC(NDS)-0833, 2021).", "The gradient at Pd is what is left of large parts that cancel. In our repeats of gradients over 0.3 × 10²¹ V/m² that passed our other checks, our DFT code's and VASP's sizes differed by over a quarter at 3 of 36 sites of Pd and 12 of 55 of Pt.", "The gradient at Ni is less sure than the known error says. In our repeats of gradients over 0.3 × 10²¹ V/m² that passed our other checks, our DFT code's and VASP's sizes differed by over a quarter at 17 of 48 sites of Ni and 12 of 44 of Ir, against 4% of all others."], "caution": "Some of these results are doubtful; see the notes after them.", "values": {"sites": {"La": {"Vzz_1e21_V_per_m2": -11.3, "asymmetry": 0.0, "isotope": "139La", "quadrupole_coupling_size_MHz": 56.2, "highest_NQR_line_MHz": 12.0}, "Ni": {"Vzz_1e21_V_per_m2": 3.86, "asymmetry": 0.0, "isotope": "61Ni", "quadrupole_coupling_size_MHz": 15.1, "highest_NQR_line_MHz": 7.55}, "Pd": {"Vzz_1e21_V_per_m2": 12.0, "asymmetry": 0.0, "isotope": "105Pd", "quadrupole_coupling_size_MHz": 191, "highest_NQR_line_MHz": 57.3}, "Ga": {"Vzz_1e21_V_per_m2": 9.56, "asymmetry": 0.0, "Vzz_axis": "along c", "isotope": "69Ga", "quadrupole_coupling_size_MHz": 39.5, "highest_NQR_line_MHz": 19.8}}}, "structure": {"cell": {"a": 4.279, "c": 14.776}, "sites": [["La", "3a", 0, 0, 0], ["Ni", "3a", 0, 0, 0.2009], ["Pd", "3a", 0, 0, 0.796], ["Ga", "3a", 0, 0, 0.5107]], "relaxed_in": "r²SCAN", "starting_structure": "a calculated one from the Alexandria database"}, "ground_state": {"method": "r²SCAN", "program": "our DFT code", "energy_above_hull_meV_per_atom": 51, "magnetic_order": "none"}, "notes_on_the_results": {"notes": ["By Löwdin's projections, Ga's p orbital along the axis of Vzz holds 0.75 electrons, and the two across it 0.88 each on average. These counts move charge from anions to cations, so they compare only between sites with like neighbours, and to about 0.03 electron. In our tests an imbalance of under 0.2 electron followed the gradient poorly.", "At La, Ni and Pd, a coarser mesh of k-points may change the gradient by up to a quarter, or by 0.04 × 10²¹ V/m² where it is small."]}, "run_times": {"this_property": ["Our DFT code, r²SCAN single point with electric field gradients (4 atoms, 16,000 k-points): 41 s on 16 vCPUs (AMD EPYC).", "Our DFT code, r²SCAN single point with electric field gradients (4 atoms, 5,600 k-points): 58 s on 4 vCPUs (AMD EPYC).", "Our DFT code, r²SCAN single point (4 atoms, 3,125 k-points): 51 s on 4 vCPUs (AMD EPYC).", "Together these used 18 vCPU-minutes."]}}